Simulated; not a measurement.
{"formula": "LaOs2Si2", "space_group": "I4/mmm", "property": "Mössbauer parameters", "of": {"nucleus": "189Os"}, "method": {"name": "r²SCAN", "program": "dft", "known_error": "These runs use's own PAW data, which differ from the ground state's."}, "notes": ["The parameters are for atoms at rest. Velocities are for the γ ray of 36.2 keV. The coupling is eQVzz, for the ground level's tabulated quadrupole moment Q of +860 mb (Stone, IAEA, INDC(NDS)-0833, 2021).", "The isomer shift is against a source of ¹⁸⁹Ir, from the density at the nucleus by a straight line that is fitted to the measured shifts of 5 sites. So few sites, none of them in an alloy, make the known error itself unsure, and three of them are complex ions, which we calculated in salts of our own choice. We haven't compared this nucleus's calculated couplings with measured ones.", "Spin–orbit coupling is left out, which can move the gradients at and beside Os. In our tests it moved some heavy elements' by next to nothing, and Bi's in Bi₂Se₃ by over half."], "values": {"sites": {"Os": {"isomer_shift_mm_per_s": 0.15, "quadrupole_coupling_mm_per_s": 14.37, "Vzz_1e21_V_per_m2": 20.2, "asymmetry": 0, "Vzz_axis": "along c"}}}, "structure": {"cell": {"a": 4.234, "c": 10.019}, "sites": [["La", "2a", 0, 0, 0], ["Os", "4d", 0, 0.5, 0.25], ["Si", "4e", 0, 0, 0.3612]], "relaxed_in": "r²SCAN", "starting_structure": "a calculated one from the Materials Project"}, "ground_state": {"method": "r²SCAN", "program": "dft", "energy_above_hull_meV_per_atom": 0, "magnetic_order": "none"}, "notes_on_the_results": {"notes": ["By Löwdin's projections in the DFT code, Os's d orbitals hold 7.25 electrons, and dxy + dx²−y² − (dxz + dyz)/2 − dz² is −0.20, with z along the axis of Vzz. These counts move charge from anions to cations, so they compare only between sites with like neighbours, and to about 0.03 electron. A positive imbalance makes Vzz more positive, but uneven p orbitals, which aren't counted, often outweigh it."]}, "run_times": {"this_property": ["r²SCAN single point with electric field gradients (5 atoms, 4,608 k-points): 68 s on 4 vCPUs (Intel Xeon).", "r²SCAN single point with electric field gradients on a coarser k-mesh as a check (5 atoms, 2,025 k-points): 23 s on 4 vCPUs (Intel Xeon).", "r²SCAN single point (5 atoms, 972 k-points): 9 s on 4 vCPUs (AMD EPYC).", "Together these used 6.7 vCPU-minutes."]}}